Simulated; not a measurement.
{"formula": "Ni3Al", "space_group": "Pm-3m", "property": "the elastic constants, and the bulk, shear and Young's moduli", "method": {"name": "small strains, starting from the crystal as relaxed in MS2", "program": "VASP 6.6.1", "run_in": "MS2", "as_run": ["VASP strained the relaxed crystal, in MS2."], "in_general": "The cell is strained slightly along each independent direction, its atoms are relaxed, and the elastic constants are read from the stresses, in the ground state's own method and magnetic order. The moduli are Hill's means for a dense polycrystal at 0 K. They say how a perfect crystal gives at first, and nothing of when it yields or breaks. Our DFT code, VASP or ABINIT gives the forces and stresses, and our own scripts fit the constants to them. Outside our DFT code they also relax the atoms, and they correct VASP's stress for its cutoff.", "caveats": ["In our tests on magnetic metals, MS2's runs in VASP on one structure settled in states up to 0.17 eV per atom apart."]}, "notes": ["VASP strained the relaxed crystal, in MS2."], "structure": {"cell": {"a": 3.52}, "sites": [["Ni", "3c", 0, 0.5, 0.5], ["Al", "1a", 0, 0, 0]], "relaxed_in": "MS2", "starting_structure": "a calculated one from the Materials Project"}, "values": {"bulk_modulus_in_GPa": 204, "shear_modulus_in_GPa": 108, "Young's_modulus_in_GPa": 276}, "notes_on_the_results": {"notes": ["Elastic constants in GPa (atoms relaxed under strains of about 2%): C₁₁ = 286, C₁₂ = 163, C₄₄ = 159.", "A polycrystal, by Hill's mean: bulk modulus 204 GPa, shear modulus 108 GPa, Young's modulus 276 GPa, Poisson's ratio 0.27."]}, "run_times": {"this_calculation": ["The learned potential PET-OMat, finite-difference Hessian to precondition DFT's relaxation, 3 runs (4 atoms): 1 s each on 4 vCPUs (AMD EPYC), summing to 3 s.", "VASP, MS2 relaxation in a fixed cell for the elastic constants, 2 runs (4 atoms, 21×21×21 k-mesh, spin-polarised, 1 step): 18 to 24 min each on 32 vCPUs (AMD EPYC).", "VASP, MS2 relaxation in a fixed cell for the elastic constants (4 atoms, 21×21×21 k-mesh, spin-polarised, 1 step): 3.9 min on 16 vCPUs (AMD EPYC).", "Together these used 24 vCPU-hours."]}}